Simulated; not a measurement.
{"formula": "Mg3CdTe4", "space_group": "P-43m", "property": "band gap under pressure", "method": {"name": "r²SCAN+rVV10, from cells of slightly less and more volume with the shape and atoms relaxed, at 0 K", "program": "dft", "known_error": "In our tests of r²SCAN on nine mostly stiff crystals without moments, the gap's dE/d ln V was on average 1.0 eV from the measured one and its dE/dP 7 meV per GPa, though a soft crystal's error per GPa can be many times that."}, "notes": ["The slopes leave out spin–orbit coupling, which can change them.", "The remaining notes are on the crystal's structure and ground state.", "The gap in r²SCAN+rVV10 is typically 20 to 30% too narrow, by our tests.", "With spin–orbit coupling a gap in r²SCAN+rVV10 is usually too narrow, so it needn't be nearer the real one than the gap without."], "values": {"gap_slope_with_pressure_meV_per_GPa": 83.6, "gap_slope_with_log_volume_eV": -3.31, "least_direct_gap_slope_with_log_volume_eV": -3.31, "hydrostatic_bulk_modulus_GPa": 39.6}, "structure": {"cell": {"a": 6.458}, "sites": [["Mg", "3c", 0, 0.5, 0.5], ["Cd", "1a", 0, 0, 0], ["Te", "4e", 0.253, 0.253, 0.253]], "relaxed_in": "r²SCAN+rVV10", "starting_structure": "an ordered model of a disordered alloy, made by putting other elements into a structure from the Materials Project or the Crystallography Open Database and relaxing it with the learned potential PET-OMat"}, "ground_state": {"method": "r²SCAN+rVV10", "program": "dft", "energy_above_hull_meV_per_atom": 2, "band_gap_eV": 2.41, "band_gap_with_spin_orbit_eV": 2.15, "magnetic_order": "none"}, "notes_on_the_results": {"notes": ["With 2% less and more volume (steps of 0.02 in ln V), and the shape and atoms relaxed, the pressure changes by +0.82 and −0.76 GPa, which is a bulk modulus of 39.6 GPa.", "The r²SCAN+rVV10 gap changes by +64 meV when squeezed and by −68 meV when stretched, so dE/d ln V is −3.31 eV and dE/dP is 83.6 meV per GPa.", "The gap stays direct, so the least direct gap has nearly the same slope."]}, "run_times": {"this_property": ["r²SCAN+rVV10 relaxation in a fixed cell, 3 runs (8 atoms, 128 k-points): from 10 s (1 step) to 17 s (3 steps) on 4 vCPUs (AMD EPYC), summing to 42 s.", "r²SCAN+rVV10 single point with band energies, 3 runs (8 atoms, 32 k-points, bands at 26 k-points): 9 s each on 4 vCPUs (AMD EPYC), summing to 27 s.", "Together these used 4.6 vCPU-minutes."]}}